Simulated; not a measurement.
{"formula": "Mg2GeS4", "space_group": "Pnma", "property": "point defect", "of": {"defect": "Sb on Ge's site"}, "method": {"name": "DD-RSH-CAM supercell at one k-point, with the atoms held where r²SCAN left them after a search in PBEsol, and corrected for its size", "program": "VASP 6.6.1, with our DFT code for the band gap and the permittivities, and pydefect 0.10.1 for the correction", "known_error": "Seventeen donors' levels were 0.19 eV from measured ones on average, but the six deeper than 0.1 eV were 0.4 off and the worst 1.7."}, "notes": ["Charges from +1 to −1 were calculated, in a supercell of 56 atoms whose images lie 9.6 Å apart. There, at one mean-value k-point, away from Γ, VASP relaxed eleven defect structures with PBEsol, and then, with r²SCAN, the best at each charge that the defect held. A relaxation stops, often at its first step in the second functional, once it is predicted to gain under 4 meV more in the first or 8 meV in the second, and that gain is counted. One that runs out of steps may have up to 50 meV left. The size correction (after Kumagai and Oba) uses a static permittivity of 8.8 to 10.0 by axis.", "Only the nearest neighbours are listed, so longer bonds may be left out.", "The remaining notes are on the crystal's structure and ground state.", "The gap in r²SCAN is typically 20 to 30% too narrow, by our tests."], "caution": "Some of these results are doubtful; see the notes after them.", "values": {"host_band_gap_eV": 4.26, "stable_charges": [1, 0, -1], "transition_levels": [{"charges": "+1/0", "above_valence_band_eV": 2.69, "below_conduction_band_eV": 1.57}, {"charges": "0/-1", "above_valence_band_eV": 2.84, "below_conduction_band_eV": 1.42}]}, "structure": {"cell": {"a": 12.83, "b": 7.463, "c": 6.024}, "sites": [["Mg", "4a", 0, 0, 0], ["Mg", "4c", 0.2307, 0.25, 0.4957], ["Ge", "4c", 0.4107, 0.25, 0.913], ["S", "4c", 0.0685, 0.25, 0.744], ["S", "4c", 0.4075, 0.25, 0.2763], ["S", "8d", 0.167, 0.5179, 0.2492]], "relaxed_in": "r²SCAN", "starting_structure": "a calculated one from the Materials Project"}, "ground_state": {"method": "r²SCAN", "program": "our DFT code", "energy_above_hull_meV_per_atom": 0, "magnetic_order": "none"}, "notes_on_the_results": {"notes": ["VASP then ran DD-RSH-CAM on three of the defect's structures and on the perfect cell, with the atoms held. Those are the states that were stable in r²SCAN or might become so, and the hybrid hasn't tested any other charge. The valence-band top is the perfect cell's highest level, moved by r²SCAN's step from its k-point to the true top, and the gap of 4.3 eV is DD-RSH-CAM's by our DFT code. DD-RSH-CAM's share of exact exchange falls from 100% at short range to 20% at long range, which is the inverse of the crystal's electronic permittivity, and is half way between at 0.4 Å.", "As the Fermi level rises through the gap, the defect's charge goes from +1 to 0, then −1. (+1/0) lies 2.69 eV above the valence-band top and 1.57 eV below the conduction-band bottom. (0/−1) lies 2.84 eV above the valence-band top and 1.42 eV below the conduction-band bottom.", "Counting from the valence-band top, the study from r²SCAN's energies, in HSE06's gap of 3.5 eV, has (+1/0) at 2.05 eV; (0/−1) at 2.37 eV. That puts (+1/0) 1.45 eV and (0/−1) 1.13 eV below HSE06's conduction-band bottom.", "At a charge of +1, it has 4 S at 2.32 to 2.36 Å, where Ge had 4 S at 2.19 to 2.23 Å. At a charge of 0, with one unpaired electron and 73% of the atoms' spin on two S and one Sb, it has 4 S at 2.44 to 2.50 Å, where Ge had 4 S at 2.19 to 2.23 Å. At a charge of −1, it has 4 S at 2.51 to 2.72 Å, where Ge had 4 S at 2.19 to 2.23 Å, and lies 0.5 Å off the site, and one S atom has moved 0.8 Å away from the defect's site.", "The charge 0 is stable by only 0.07 eV, which is within this method's error, so it may not be stable at all."]}, "run_times": {"this_property": ["Our DFT code, r²SCAN DFPT permittivity and Born charges with their ground state (28 atoms, 36 k-points, further k-points of its own for the field's response): 74 s on 16 vCPUs (AMD EPYC).", "Our DFT code, RPA@r²SCAN dielectric matrix at one q-point with its ground state (28 atoms, 2 k-points, 2,406 empty bands, 100 eV screening cutoff): 3.1 min on 16 vCPUs (AMD EPYC).", "Our DFT code, DD-RSH-CAM single point (28 atoms, 18 k-points): 94 s on 32 vCPUs (AMD EPYC).", "Our DFT code, DD-RSH-CAM's screened stand-in single point with band energies (28 atoms, 18 k-points, bands at 1 k-point): 2.2 min on 32 vCPUs (AMD EPYC).", "Our DFT code, r²SCAN single point (28 atoms, 18 k-points): 12 s on 4 vCPUs (AMD EPYC).", "Our DFT code, HSE06 single point with band energies (28 atoms, 18 k-points, bands at 1 k-point): 98 s on 32 vCPUs (AMD EPYC).", "Our DFT code, r²SCAN single point with band energies (28 atoms, 32 k-points, bands at 4 k-points): 22 s on 4 vCPUs (AMD EPYC).", "Our DFT code, r²SCAN DFPT Γ-point phonons, permittivity and Born charges with their ground state (28 atoms, 36 k-points, further k-points of its own for the field's response): 2.9 min on 16 vCPUs (AMD EPYC).", "pydefect, finite-size charge corrections, 12 runs: 2 to 3 s each on 4 vCPUs (AMD EPYC), summing to 28 s.", "Its runs, timed or not, include those on the perfect crystal, and the semilocal search for the defect's structures."]}}